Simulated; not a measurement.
{"formula": "NiPS3", "space_group": "C2/m", "property": "surface energy and band edges", "of": {"face": "(0 1 1)", "termination": "S, with S at 0.91 Å, NiP at 1.30 Å and S at 1.84 Å beneath it as cut"}, "method": {"name": "r²SCAN+rVV10 on a slab, with HSE06 for the band edges that are marked so", "program": "dft", "known_error": "Magnets with a gap are untested, and on ten faces of other crystals ionisation energies were on average 0.8 eV too low in r²SCAN and 0.4 eV off in HSE06, and up to 1.7 and 1.1 too low."}, "notes": ["The slab was started in the crystal's magnetic order, and no other was tried at the face.", "The band edges are the crystal's own, and leave out the face's states in the gap.", "Layers, chains or molecules can stay where the learned potential left them, with forces under the limit, so the outer atoms' moves are unsure.", "The moments are sizes, for each element's outermost atoms, however deep those lie. Each is within a sphere whose radius is about 0.4 of its atom's shortest bond, so a change in that bond at the face changes the value by that alone.", "The cut isn't flat, but goes round some atoms.", "The cut breaks 5.8 Ni–S (2.44 Å) bonds per nm², for the two new faces together.", "The slab's atoms weren't shaken in DFT, so any distortion that orders the orbitals at the face may have been missed. In our tests with a U on six faces whose ions have a choice of orbitals, shaking lowered two surface energies, by 12 and 23%.", "The slab is bare and stoichiometric. A learned potential (PET-OMat) chose its cut and starting positions, from which r²SCAN+rVV10 relaxed it, with its middle held. A reconstruction may have been missed.", "The remaining notes are on the crystal's structure and ground state.", "Without a U, the gap in r²SCAN+rVV10 of a compound with moments on an open d shell can be several times too narrow.", "r²SCAN+rVV10 can choose the wrong magnetic order, or give one to a crystal that really has none."], "structure": {"cell": {"a": 5.806, "b": 10.053, "c": 6.628, "beta": 106.88}, "sites": [["Ni", "4g", 0, 0.1666, 0], ["P", "4i", 0.4424, 0, 0.8295], ["S", "4i", 0.2384, 0, 0.241], ["S", "8j", 0.2516, 0.3287, 0.2403]], "relaxed_in": "r²SCAN+rVV10", "starting_structure": "a calculated one from the Materials Project", "slab": {"atoms": 60, "thickness_A": 16.1, "surface_cell": {"a": 5.81, "b": 12.04, "gamma": 99.2}}}, "values": {"surface_energy_J_per_m2": 0.45, "ionisation_energy_eV": 6.21, "electron_affinity_eV": 4.67, "ionisation_energy_hse06_eV": 6.8, "electron_affinity_hse06_eV": 3.85, "gap_at_face_eV": 0.89, "filled_surface_states_above_valence_top_eV": 0.16, "empty_surface_states_below_conduction_bottom_eV": 0.5, "tensile_surface_stress_averaged_over_directions_N_per_m": -0.1, "outer_atoms_move_out_from_slab_middle_A": {"S": -0.09}, "moment_within_spheres_of_topmost_atoms_μB": {"Ni": 0.08}, "their_moment_within_spheres_in_the_crystal_μB": {"Ni": 1.39}}, "measured": ["Measured on NiPS3 (C2/m): ionisation energy 6.2 eV (UV photoelectron spectroscopy)."], "ground_state": {"method": "r²SCAN+rVV10", "program": "dft", "energy_above_hull_meV_per_atom": 0, "magnetic_order": "antiferromagnetic"}, "run_times": {"this_property": ["The learned potential PET-OMat, first guess at the structure, which DFT may not use (20 atoms): 8 s on 4 vCPUs (Intel Xeon).", "The learned potential PET-OMat, screening and relaxations of candidate slabs, 4 runs: from 84 s (at most 96 atoms, 1 face) to 5.0 min (at most 96 atoms, 13 faces) on 16 vCPUs, summing to 9.9 min.", "r²SCAN+rVV10 relaxation in a fixed cell, 6 runs (spin-polarised, cell with vacuum): from 18 s (40 atoms, 6 k-points, 4 steps) to 4.4 min (120 atoms, 4 k-points, 5 steps) on 16 vCPUs (AMD EPYC), summing to 11 min.", "r²SCAN+rVV10 single point, 12 runs (spin-polarised): from 10 s (20 atoms, 32 k-points) to 4.7 min (120 atoms, 9 k-points, cell with vacuum) on 16 vCPUs (AMD EPYC), summing to 14 min.", "r²SCAN+rVV10 single point with band energies, 3 runs (spin-polarised, cell with vacuum): from 64 s (60 atoms, 8 k-points, bands at 18 k-points) to 7.0 min (120 atoms, 9 k-points, bands at 14 k-points) on 16 vCPUs (AMD EPYC), summing to 11 min.", "r²SCAN+rVV10 single point with band energies (20 atoms, 18 k-points, bands at 1 k-point, spin-polarised): 16 s on 4 vCPUs (AMD EPYC).", "HSE06 single point with band energies (20 atoms, 18 k-points, bands at 7 k-points, spin-polarised): 35 s on 16 vCPUs (AMD EPYC).", "HSE06 single point, 2 runs (40 atoms, 6 k-points, spin-polarised, cell with vacuum): 31 min to 2.5 h each on 16 vCPUs (AMD EPYC).", "HSE06 single point, out of memory (80 atoms, 4 k-points, spin-polarised, cell with vacuum): 15 s on 16 vCPUs (AMD EPYC).", "Together these used 60 vCPU-hours.", "These runs were for 3 cuts of its faces together."]}}